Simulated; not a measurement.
{"formula": "Bi4Se3", "space_group": "R-3m", "property": "shifts of the vibrations at Γ with pressure", "method": {"name": "harmonic modes at Γ, from force constants by displacements in r²SCAN+rVV10, in cells with 2% less and more volume, with the shape and atoms relaxed", "program": "The DFT code, with our own scripts for the modes and their slopes", "known_error": "In our only test on a metal, Sb, the slope was nearly twice the measured one, while in 14 insulators without moments, half of 62 measured slopes, all under 10 cm⁻¹ per GPa, were met within 0.4."}, "notes": ["A Grüneisen parameter is −d ln ν/d ln V, and a slope is that times the frequency over the bulk modulus, both at zero pressure and 0 K.", "Under 50 cm⁻¹ neither a Grüneisen parameter nor a slope counts as a value, since a small error in the forces can change them much.", "In our tests, two codes' Grüneisen parameters differed by up to 0.15 for lines above 170 cm⁻¹, and mostly by up to 0.4 for those from 90 to 150, and none under 90 was compared. For a line near 90 cm⁻¹ that pressure softens fast, they were −5.9 and −4.4.", "The k-points can move a metal's low modes far: in our tests a denser mesh raised one by half in one metal, and made a large imaginary one real in another.", "The vibrations are calculated without spin–orbit coupling, which can shift them with such heavy atoms."], "caution": "Some of these results are doubtful; see the notes after them.", "structure": {"cell": {"a": 4.269, "c": 40.779}, "sites": [["Bi", "6c", 0, 0, 0.1456], ["Bi", "6c", 0, 0, 0.2879], ["Se", "3a", 0, 0, 0], ["Se", "6c", 0, 0, 0.4156]], "relaxed_in": "r²SCAN+rVV10", "starting_structure": "a measured one from the Crystallography Open Database"}, "values": {"highest_mode_slope_cm-1_per_GPa": 1.6, "highest_mode_gruneisen_parameter": 0.3, "least_gruneisen_parameter_of_modes_from_50_cm-1": 0.2, "modes": [{"frequency_cm-1": 24, "symmetry": "Eu", "allowed_in": "infrared", "gruneisen_parameter": null, "slope_cm-1_per_GPa": null, "kinetic_energy_and_motion": "Bi 94%"}, {"frequency_cm-1": 35, "symmetry": "A2u", "allowed_in": "infrared", "gruneisen_parameter": null, "slope_cm-1_per_GPa": null, "kinetic_energy_and_motion": "Bi 86%"}, {"frequency_cm-1": 40, "symmetry": "Eg", "allowed_in": "Raman", "gruneisen_parameter": null, "slope_cm-1_per_GPa": null, "kinetic_energy_and_motion": "Bi 84%, Se 16%"}, {"frequency_cm-1": 68, "symmetry": "A1g", "allowed_in": "Raman", "gruneisen_parameter": 1.3, "slope_cm-1_per_GPa": 2.6, "kinetic_energy_and_motion": "Bi 69%, Se 31%"}, {"frequency_cm-1": 81, "symmetry": "Eu", "allowed_in": "infrared", "gruneisen_parameter": 3.1, "slope_cm-1_per_GPa": 7.3, "kinetic_energy_and_motion": "Se 75%, Bi 25%; stretches Bi–Se"}, {"frequency_cm-1": 110, "symmetry": "Eg", "allowed_in": "Raman", "gruneisen_parameter": 0.5, "slope_cm-1_per_GPa": 1.4, "kinetic_energy_and_motion": "Bi 99%; stretches Bi–Bi"}, {"frequency_cm-1": 126, "symmetry": "Eg", "allowed_in": "Raman", "gruneisen_parameter": 0.7, "slope_cm-1_per_GPa": 2.7, "kinetic_energy_and_motion": "Se 83%, Bi 17%; stretches Bi–Se"}, {"frequency_cm-1": 131, "symmetry": "A1g", "allowed_in": "Raman", "gruneisen_parameter": 0.2, "slope_cm-1_per_GPa": 0.7, "kinetic_energy_and_motion": "Bi 99%; stretches Bi–Bi"}, {"frequency_cm-1": 135, "symmetry": "Eu", "allowed_in": "infrared", "gruneisen_parameter": 0.7, "slope_cm-1_per_GPa": 2.6, "kinetic_energy_and_motion": "Se 97%; stretches Bi–Se"}, {"frequency_cm-1": 142, "symmetry": "A2u", "allowed_in": "infrared", "gruneisen_parameter": 0.3, "slope_cm-1_per_GPa": 1.4, "kinetic_energy_and_motion": "Se 80%, Bi 20%; stretches Bi–Se"}, {"frequency_cm-1": 155, "symmetry": "A2u", "allowed_in": "infrared", "gruneisen_parameter": 0.4, "slope_cm-1_per_GPa": 2.0, "kinetic_energy_and_motion": "Se 84%, Bi 16%"}, {"frequency_cm-1": 167, "symmetry": "A1g", "allowed_in": "Raman", "gruneisen_parameter": 0.3, "slope_cm-1_per_GPa": 1.6, "kinetic_energy_and_motion": "Se 68%, Bi 32%; stretches Bi–Se"}], "bulk_modulus_GPa": 35, "percent_change_of_axes_for_1_percent_of_volume": {"a": 0.14, "c": 0.72}}, "ground_state": {"method": "r²SCAN+rVV10", "program": "dft", "energy_above_hull_meV_per_atom": 5, "magnetic_order": "none"}, "notes_on_the_results": {"notes": ["If it's really a metal, free electrons largely hide the infrared lines.", "A separate calculation of its harmonic spectrum, by frozen waves, found no imaginary mode at its own wavevectors.", "The remaining notes are on the crystal's structure and ground state.", "The ground state's bands, in r²SCAN+rVV10, touch or overlap only slightly, and that functional can close a real gap."]}, "run_times": {"this_property": ["r²SCAN+rVV10 relaxation in a fixed cell, 7 runs (7 atoms, 432 k-points): from 8 s (1 step) to 19 s (5 steps) on 16 vCPUs, summing to 90 s.", "r²SCAN+rVV10 finite-difference Γ-point phonons with their ground state, 3 runs (7 atoms, 432 k-points): 3.5 to 4.4 min each on 16 vCPUs, summing to 12 min.", "Together these used 3.5 vCPU-hours."]}}